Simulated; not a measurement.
{"formula": "Y2Nb2GeSi", "space_group": "P4mm", "property": "orbital make-up of the electronic states", "method": {"name": "r²SCAN, with Löwdin's projections of the states", "program": "our DFT code", "known_error": "In our tests on 61 crystals, our DFT code and VASP agreed within 0.05 eV on a centre and 1 point on a share nine times in ten, but another choice of orbitals often changes a share by 10 to 60% of itself, and typically moves a centre by 0.1 eV, or by 0.3 for an early metal's d and 0.7 for a metal's p."}, "notes": ["Our DFT code projects the states on free atoms' orbitals, made orthogonal by Löwdin's method, and our own script averages over energy, so counts and shares are approximate.", "A shell's centre is the mean energy of the middle 80% of its filled states, over all its element's atoms, and its marks are the means around their 10% and 90% points. Its count includes its share of the bonds, so a formally empty shell has one too.", "Energies are from the Fermi level, and states are counted down to −17 eV. A shell may have gaps between its marks, so its centre is a mean and needn't be a level. Weight in a distant band can pull a mark far out, and the centre too.", "Densities of states are of both spins, and are converged to about 5%, except beside narrow peaks and in dips. Those at the Fermi level are averaged over about 0.1 eV, so beside a steep edge they take in its tail.", "The rest of the states lies in shells that aren't named, such as most elements' outer s, or in no orbital, as between the atoms. Most metals' empty p shells aren't projected on, so their neighbours' counts and shares take in part of that weight.", "The d shell of Y is wide enough to take in part of the neighbours' states, so its weight in the filled states and at the Fermi level can be too high.", "The remaining notes are on the crystal's structure and ground state.", "r²SCAN can give a metal moments that are too large, or that the real one lacks, and can choose the wrong order."], "values": {"filled_shells": {"Y 4d": {"electrons_per_atom": 2.1, "centre_eV": -1.83, "lower_mark_eV": -5.9, "upper_mark_eV": -0.4}, "Nb 4d": {"electrons_per_atom": 4.3, "centre_eV": -1.88, "lower_mark_eV": -4.6, "upper_mark_eV": -0.6}, "Ge 4s": {"electrons_per_atom": 1.3, "centre_eV": -8.73, "lower_mark_eV": -9.3, "upper_mark_eV": -6.6}, "Ge 4p": {"electrons_per_atom": 3.1, "centre_eV": -2.51, "lower_mark_eV": -4.0, "upper_mark_eV": -0.9}, "Si 3p": {"electrons_per_atom": 3.1, "centre_eV": -2.51, "lower_mark_eV": -4.0, "upper_mark_eV": -0.9}}, "states_at_the_fermi_level_per_eV_per_atom": 0.33, "mean_states_per_eV_per_atom_in_ranges_from_the_fermi_level": {"−1.5 to 0 eV": 0.9, "−0.3 to 0 eV": 0.4, "0 to 0.3 eV": 0.37, "0 to 1.5 eV": 0.52}, "shares_at_the_fermi_level_percent": {"Nb 4d": 47, "Y 4d": 39, "Ge 4p": 4, "Si 3p": 4, "the rest": 6}, "states_at_the_fermi_level_per_eV_per_atom_of_its_element": {"Y 4d": 0.39, "Nb 4d": 0.47, "Ge 4s": 0.004, "Ge 4p": 0.088, "Si 3p": 0.077}}, "structure": {"cell": {"a": 4.006, "c": 7.868}, "sites": [["Y", "1a", 0, 0, 0], ["Y", "1b", 0.5, 0.5, 0.2937], ["Nb", "2c", 0.5, 0, 0.6511], ["Ge", "1a", 0, 0, 0.407], ["Si", "1b", 0.5, 0.5, 0.8848]], "relaxed_in": "r²SCAN", "starting_structure": "a calculated one from the Open Quantum Materials Database"}, "ground_state": {"method": "r²SCAN", "program": "our DFT code", "energy_above_hull_meV_per_atom": 13, "magnetic_order": "ferromagnetic"}, "notes_on_the_results": {"notes": ["Within 1.5 eV of the Fermi level the density of states, per eV and atom and averaged over about 0.1 eV, is highest (1.42) at −1.25 eV. It stays above half of that from −1.48 to −0.38 eV. Within 1.5 eV of the Fermi level it is lowest (0.33) at +0.05 eV."]}, "run_times": {"this_property": ["Our DFT code, r²SCAN single point with density of states (6 atoms, 405 k-points, 2,304-point k-mesh for the density of states, spin-polarised): 35 s on 16 vCPUs (AMD EPYC)."]}}